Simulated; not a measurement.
{"formula": "BaCo2(PO4)2", "space_group": "R-3", "property": "shifts of the vibrations at Γ with pressure", "method": {"name": "harmonic modes at Γ, from force constants by displacements in r²SCAN+U, in cells with 2% less and more volume, with the shape and atoms relaxed, in the same magnetic order", "program": "The DFT code, with our own scripts for the modes and their slopes", "known_error": "We haven't tested a magnet's slopes against measurement, but in 14 insulators without moments, half of 62 measured slopes, all under 10 cm⁻¹ per GPa, were met within 0.4."}, "notes": ["A Grüneisen parameter is −d ln ν/d ln V, and a slope is that times the frequency over the bulk modulus, both at zero pressure and 0 K.", "In our tests, two codes' Grüneisen parameters differed by up to 0.15 for lines above 170 cm⁻¹, and mostly by up to 0.4 for those from 90 to 150, and none under 90 was compared. For a line near 90 cm⁻¹ that pressure softens fast, they were −5.9 and −4.4.", "Polar modes are taken at their transverse frequencies.", "The remaining notes are on the crystal's structure and ground state.", "In our tests on oxides, the gap in r²SCAN with a U missed measured ones by 0.5 eV on average, and was about as often too wide as too narrow.", "r²SCAN+U can choose the wrong magnetic order, or give one to a crystal that really has none."], "caution": "The crystal's structure or ground state is in some doubt; see the notes after the results.", "structure": {"cell": {"a": 4.86, "c": 23.264}, "sites": [["Ba", "3a", 0, 0, 0], ["Co", "6c", 0, 0, 0.1703], ["P", "6c", 0, 0, 0.4256], ["O", "6c", 0, 0, 0.3605], ["O", "18f", 0.0116, 0.309, 0.5526]], "relaxed_in": "r²SCAN+U (U = 2.3 eV on Co)", "starting_structure": "a measured one from the Crystallography Open Database"}, "values": {"highest_mode_slope_cm-1_per_GPa": 6.4, "highest_mode_gruneisen_parameter": 0.37, "least_gruneisen_parameter_of_modes_from_50_cm-1": 0.0, "modes": [{"frequency_cm-1": 85, "symmetry": "Eu", "allowed_in": "infrared", "gruneisen_parameter": 4.2, "slope_cm-1_per_GPa": 5.2, "kinetic_energy_and_motion": "Ba 66%, Co 17%"}, {"frequency_cm-1": 97, "symmetry": "Au", "allowed_in": "infrared", "gruneisen_parameter": 5.2, "slope_cm-1_per_GPa": 7.3, "kinetic_energy_and_motion": "Ba 68%, O 20%"}, {"frequency_cm-1": 141, "symmetry": "Ag", "allowed_in": "Raman", "gruneisen_parameter": 0.7, "slope_cm-1_per_GPa": 1.4, "kinetic_energy_and_motion": "Co 93%"}, {"frequency_cm-1": 179, "symmetry": "Eg", "allowed_in": "Raman", "gruneisen_parameter": 1.67, "slope_cm-1_per_GPa": 4.4, "kinetic_energy_and_motion": "O 61%, P 21%, Co 19%; shifts PO₄ groups"}, {"frequency_cm-1": 192, "symmetry": "Eu", "allowed_in": "infrared", "gruneisen_parameter": 1.62, "slope_cm-1_per_GPa": 4.6, "kinetic_energy_and_motion": "O 93%; turns PO₄ groups"}, {"frequency_cm-1": 194, "symmetry": "Eg", "allowed_in": "Raman", "gruneisen_parameter": 1.09, "slope_cm-1_per_GPa": 3.1, "kinetic_energy_and_motion": "O 73%, Co 16%"}, {"frequency_cm-1": 262, "symmetry": "Eu", "allowed_in": "infrared", "gruneisen_parameter": 0.75, "slope_cm-1_per_GPa": 2.9, "kinetic_energy_and_motion": "Co 51%, O 40%"}, {"frequency_cm-1": 269, "symmetry": "Eg", "allowed_in": "Raman", "gruneisen_parameter": 1.23, "slope_cm-1_per_GPa": 4.9, "kinetic_energy_and_motion": "Co 62%, O 38%"}, {"frequency_cm-1": 272, "symmetry": "Ag", "allowed_in": "Raman", "gruneisen_parameter": 0.51, "slope_cm-1_per_GPa": 2.0, "kinetic_energy_and_motion": "O 59%, P 41%; shifts PO₄ groups"}, {"frequency_cm-1": 295, "symmetry": "Au", "allowed_in": "infrared", "gruneisen_parameter": 0.45, "slope_cm-1_per_GPa": 1.9, "kinetic_energy_and_motion": "Co 67%, O 21%; stretches Co–O"}, {"frequency_cm-1": 367, "symmetry": "Ag", "allowed_in": "Raman", "gruneisen_parameter": 0.83, "slope_cm-1_per_GPa": 4.5, "kinetic_energy_and_motion": "O 93%; turns PO₄ groups"}, {"frequency_cm-1": 421, "symmetry": "Au", "allowed_in": "infrared", "gruneisen_parameter": 0.54, "slope_cm-1_per_GPa": 3.4, "kinetic_energy_and_motion": "O 100%; turns PO₄ groups"}, {"frequency_cm-1": 434, "symmetry": "Eg", "allowed_in": "Raman", "gruneisen_parameter": 0.47, "slope_cm-1_per_GPa": 3.0, "kinetic_energy_and_motion": "O 99%; bends PO₄ groups"}, {"frequency_cm-1": 460, "symmetry": "Eu", "allowed_in": "infrared", "gruneisen_parameter": 0.38, "slope_cm-1_per_GPa": 2.6, "kinetic_energy_and_motion": "O 95%; bends PO₄ groups"}, {"frequency_cm-1": 506, "symmetry": "Au", "allowed_in": "infrared", "gruneisen_parameter": 0.0, "slope_cm-1_per_GPa": 0.0, "kinetic_energy_and_motion": "O 75%, P 24%; bends PO₄ groups"}, {"frequency_cm-1": 563, "symmetry": "Ag", "allowed_in": "Raman", "gruneisen_parameter": 0.17, "slope_cm-1_per_GPa": 1.4, "kinetic_energy_and_motion": "O 87%; bends PO₄ groups"}, {"frequency_cm-1": 583, "symmetry": "Eu", "allowed_in": "infrared", "gruneisen_parameter": 0.16, "slope_cm-1_per_GPa": 1.4, "kinetic_energy_and_motion": "O 73%, P 27%; bends PO₄ groups"}, {"frequency_cm-1": 593, "symmetry": "Eg", "allowed_in": "Raman", "gruneisen_parameter": 0.22, "slope_cm-1_per_GPa": 1.9, "kinetic_energy_and_motion": "O 70%, P 28%; bends PO₄ groups"}, {"frequency_cm-1": 917, "symmetry": "Au", "allowed_in": "infrared", "gruneisen_parameter": 0.19, "slope_cm-1_per_GPa": 2.6, "kinetic_energy_and_motion": "O 95%; stretches P–O symmetrically"}, {"frequency_cm-1": 923, "symmetry": "Eu", "allowed_in": "infrared", "gruneisen_parameter": 0.22, "slope_cm-1_per_GPa": 2.9, "kinetic_energy_and_motion": "O 57%, P 43%; stretches P–O antisymmetrically"}, {"frequency_cm-1": 930, "symmetry": "Eg", "allowed_in": "Raman", "gruneisen_parameter": 0.23, "slope_cm-1_per_GPa": 3.1, "kinetic_energy_and_motion": "O 60%, P 40%; stretches P–O antisymmetrically"}, {"frequency_cm-1": 939, "symmetry": "Ag", "allowed_in": "Raman", "gruneisen_parameter": 0.24, "slope_cm-1_per_GPa": 3.3, "kinetic_energy_and_motion": "O 99%; stretches P–O symmetrically"}, {"frequency_cm-1": 1085, "symmetry": "Au", "allowed_in": "infrared", "gruneisen_parameter": 0.49, "slope_cm-1_per_GPa": 7.8, "kinetic_energy_and_motion": "O 60%, P 40%; stretches P–O antisymmetrically"}, {"frequency_cm-1": 1166, "symmetry": "Ag", "allowed_in": "Raman", "gruneisen_parameter": 0.37, "slope_cm-1_per_GPa": 6.4, "kinetic_energy_and_motion": "O 56%, P 44%; stretches P–O antisymmetrically"}], "bulk_modulus_GPa": 68, "percent_change_of_axes_for_1_percent_of_volume": {"a": 0.13, "c": 0.75}}, "ground_state": {"method": "r²SCAN+U", "program": "dft", "energy_above_hull_meV_per_atom": 0, "magnetic_order": "ferromagnetic", "kind_of_order_is_decided_in_this_method": false}, "notes_on_the_results": {"notes": ["A separate calculation of its harmonic spectrum, by frozen waves, found no imaginary mode at its own wavevectors.", "The remaining notes are on the crystal's structure and ground state.", "The magnetic order is undecided, since the lowest states are too close to rank with confidence."]}, "run_times": {"this_property": ["r²SCAN+U relaxation in a fixed cell, 5 runs (13 atoms, 256 k-points, spin-polarised): from 11 s (1 step) to 25 s (6 steps) on 16 vCPUs (AMD EPYC), summing to 85 s.", "r²SCAN+U finite-difference Γ-point phonons with their ground state, 3 runs (13 atoms, 64 k-points, spin-polarised): 1.7 to 1.8 min each on 16 vCPUs (AMD EPYC), summing to 5.2 min.", "Together these used 1.8 vCPU-hours."]}}